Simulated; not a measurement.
{"series": "exchange with a surface group, as the face changes (reaction: H₂(g) + F* → H* + HF(g); crystal: Ge; cover of the other sites: F; at a surface Ge atom)", "what_changes": "the face", "about": "These values are gathered from the members' own records, and the series may have further members that aren't given here. A pair of members is compared in the methods that have both. The methods disagree on it if two put it in opposite orders, each by more than any stated margin, and it's otherwise too close to tell if one is within that margin. Signs are counted likewise. A percentage is null where the mean size is within the margin. Agreement between methods doesn't show that they're right.", "quantities": [{"quantity": "the barrier from the lowest earlier minimum on the surface to the saddle, in eV", "methods_and_checks": ["Plane-wave PAW DFT on slabs in the DFT code, with no zero-point terms. A learned potential proposed the structures, r²SCAN+rVV10 converged them, and any other method is a single point on those. This sort of step hasn't been checked against measurements. Where 17 of our saddles' energies from the gas were set against experiments, mostly for small molecules on silicon and metals, r²SCAN+rVV10 was off by 0.38 eV on average (70% of their mean size), and too low in 16. On the same structures the error was 0.30 eV (55%) in rev-vdW-DF2, 0.28 eV (51%) in RPBE. RPBE has no dispersion term, so can put a state that dispersion binds, as it does a large adsorbed molecule, far too high. The methods' agreement is therefore also counted without it. A value “on a cluster” is a hybrid's on the slab, corrected to the named method on a cluster that is cut from it, and so isn't independent of that hybrid's."], "members": [{"member": "(001)-2×1", "r²SCAN+rVV10": 1.52, "CCSD(T) on a cluster": 1.79, "HSE06-D3(BJ)": 1.54, "rev-vdW-DF2": 1.41, "RPBE": 1.51, "ωB97M-V": 1.68}, {"member": "(111)", "note": "Its own record lists a doubt.", "r²SCAN+rVV10": 1.57, "CCSD(T) on a cluster": 1.89, "HSE06-D3(BJ)": 1.63, "rev-vdW-DF2": 1.52, "RPBE": 1.74, "ωB97M-V on a cluster": 1.76}], "agreement": {"margin": 0.03, "all methods but CCSD(T) on a cluster and RPBE and ωB97M-V on a cluster": {"on_each_member's_sign": {"agree": 2, "disagree": 0}, "on_each_pair's_order": {"agree": 1, "disagree": 0}}, "all methods": {"on_each_member's_sign": {"agree": 2, "disagree": 0}, "on_each_pair's_order": {"agree": 1, "disagree": 0}}, "HSE06-D3(BJ) against r²SCAN+rVV10": {"on_each_member's_sign": {"agree": 2, "disagree": 0}, "on_each_pair's_order": {"agree": 1, "disagree": 0}, "mean_difference": 0.04, "mean_absolute_difference_as_percent_of_the_mean_size": 2.6, "mean_absolute_difference_in_changes_between_members_as_percent_of_their_mean_size": 80.0}, "rev-vdW-DF2 against r²SCAN+rVV10": {"on_each_member's_sign": {"agree": 2, "disagree": 0}, "on_each_pair's_order": {"agree": 1, "disagree": 0}, "mean_difference": -0.08, "mean_absolute_difference_as_percent_of_the_mean_size": 5.2, "mean_absolute_difference_in_changes_between_members_as_percent_of_their_mean_size": 120.0}, "CCSD(T) on a cluster against r²SCAN+rVV10": {"on_each_member's_sign": {"agree": 2, "disagree": 0}, "on_each_pair's_order": {"agree": 1, "disagree": 0}, "mean_difference": 0.295, "mean_absolute_difference_as_percent_of_the_mean_size": 19.1, "mean_absolute_difference_in_changes_between_members_as_percent_of_their_mean_size": 100.0}, "RPBE against r²SCAN+rVV10": {"on_each_member's_sign": {"agree": 2, "disagree": 0}, "on_each_pair's_order": {"agree": 1, "disagree": 0}, "mean_difference": 0.08, "mean_absolute_difference_as_percent_of_the_mean_size": 5.8, "mean_absolute_difference_in_changes_between_members_as_percent_of_their_mean_size": 360.0}}}, {"quantity": "the largest rise on the whole way from the reactants to the products, any desorption included, in eV", "methods_and_checks": ["Plane-wave PAW DFT on slabs in the DFT code, with no zero-point terms. A learned potential proposed the structures, r²SCAN+rVV10 converged them, and any other method is a single point on those. This sort of step hasn't been checked against measurements. Where 17 of our saddles' energies from the gas were set against experiments, mostly for small molecules on silicon and metals, r²SCAN+rVV10 was off by 0.38 eV on average (70% of their mean size), and too low in 16. On the same structures the error was 0.30 eV (55%) in rev-vdW-DF2, 0.28 eV (51%) in RPBE. RPBE has no dispersion term, so can put a state that dispersion binds, as it does a large adsorbed molecule, far too high. The methods' agreement is therefore also counted without it. A value “on a cluster” is a hybrid's on the slab, corrected to the named method on a cluster that is cut from it, and so isn't independent of that hybrid's."], "members": [{"member": "(001)-2×1", "r²SCAN+rVV10": 1.52, "CCSD(T) on a cluster": 1.79, "HSE06-D3(BJ)": 1.54, "rev-vdW-DF2": 1.41, "RPBE": 1.62, "ωB97M-V": 1.68}, {"member": "(111)", "note": "Its own record lists a doubt.", "r²SCAN+rVV10": 1.57, "CCSD(T) on a cluster": 1.89, "HSE06-D3(BJ)": 1.63, "rev-vdW-DF2": 1.52, "RPBE": 1.74, "ωB97M-V on a cluster": 1.76}], "agreement": {"margin": 0.03, "all methods but CCSD(T) on a cluster and RPBE and ωB97M-V on a cluster": {"on_each_member's_sign": {"agree": 2, "disagree": 0}, "on_each_pair's_order": {"agree": 1, "disagree": 0}}, "all methods": {"on_each_member's_sign": {"agree": 2, "disagree": 0}, "on_each_pair's_order": {"agree": 1, "disagree": 0}}, "HSE06-D3(BJ) against r²SCAN+rVV10": {"on_each_member's_sign": {"agree": 2, "disagree": 0}, "on_each_pair's_order": {"agree": 1, "disagree": 0}, "mean_difference": 0.04, "mean_absolute_difference_as_percent_of_the_mean_size": 2.6, "mean_absolute_difference_in_changes_between_members_as_percent_of_their_mean_size": 80.0}, "rev-vdW-DF2 against r²SCAN+rVV10": {"on_each_member's_sign": {"agree": 2, "disagree": 0}, "on_each_pair's_order": {"agree": 1, "disagree": 0}, "mean_difference": -0.08, "mean_absolute_difference_as_percent_of_the_mean_size": 5.2, "mean_absolute_difference_in_changes_between_members_as_percent_of_their_mean_size": 120.0}, "CCSD(T) on a cluster against r²SCAN+rVV10": {"on_each_member's_sign": {"agree": 2, "disagree": 0}, "on_each_pair's_order": {"agree": 1, "disagree": 0}, "mean_difference": 0.295, "mean_absolute_difference_as_percent_of_the_mean_size": 19.1, "mean_absolute_difference_in_changes_between_members_as_percent_of_their_mean_size": 100.0}, "RPBE against r²SCAN+rVV10": {"on_each_member's_sign": {"agree": 2, "disagree": 0}, "on_each_pair's_order": {"agree": 1, "disagree": 0}, "mean_difference": 0.135, "mean_absolute_difference_as_percent_of_the_mean_size": 8.7, "mean_absolute_difference_in_changes_between_members_as_percent_of_their_mean_size": 140.0}}}, {"quantity": "the saddle's energy from the gas, in eV", "methods_and_checks": ["Plane-wave PAW DFT on slabs in the DFT code, with no zero-point terms. A learned potential proposed the structures, r²SCAN+rVV10 converged them, and any other method is a single point on those. This sort of step hasn't been checked against measurements. Where 17 of our saddles' energies from the gas were set against experiments, mostly for small molecules on silicon and metals, r²SCAN+rVV10 was off by 0.38 eV on average (70% of their mean size), and too low in 16. On the same structures the error was 0.30 eV (55%) in rev-vdW-DF2, 0.28 eV (51%) in RPBE. RPBE has no dispersion term, so can put a state that dispersion binds, as it does a large adsorbed molecule, far too high. The methods' agreement is therefore also counted without it. A value “on a cluster” is a hybrid's on the slab, corrected to the named method on a cluster that is cut from it, and so isn't independent of that hybrid's."], "members": [{"member": "(001)-2×1", "r²SCAN+rVV10": 1.41, "CCSD(T) on a cluster": 1.67, "HSE06-D3(BJ)": 1.44, "rev-vdW-DF2": 1.35, "RPBE": 1.62, "ωB97M-V": 1.55}, {"member": "(111)", "note": "Its own record lists a doubt.", "r²SCAN+rVV10": 1.53, "CCSD(T) on a cluster": 1.84, "HSE06-D3(BJ)": 1.58, "rev-vdW-DF2": 1.48, "RPBE": 1.75, "ωB97M-V on a cluster": 1.71}], "agreement": {"margin": 0.03, "all methods but CCSD(T) on a cluster and RPBE and ωB97M-V on a cluster": {"on_each_member's_sign": {"agree": 2, "disagree": 0}, "on_each_pair's_order": {"agree": 1, "disagree": 0}}, "all methods": {"on_each_member's_sign": {"agree": 2, "disagree": 0}, "on_each_pair's_order": {"agree": 1, "disagree": 0}}, "HSE06-D3(BJ) against r²SCAN+rVV10": {"on_each_member's_sign": {"agree": 2, "disagree": 0}, "on_each_pair's_order": {"agree": 1, "disagree": 0}, "mean_difference": 0.04, "mean_absolute_difference_as_percent_of_the_mean_size": 2.7, "mean_absolute_difference_in_changes_between_members_as_percent_of_their_mean_size": 16.7}, "rev-vdW-DF2 against r²SCAN+rVV10": {"on_each_member's_sign": {"agree": 2, "disagree": 0}, "on_each_pair's_order": {"agree": 1, "disagree": 0}, "mean_difference": -0.055, "mean_absolute_difference_as_percent_of_the_mean_size": 3.7, "mean_absolute_difference_in_changes_between_members_as_percent_of_their_mean_size": 8.3}, "CCSD(T) on a cluster against r²SCAN+rVV10": {"on_each_member's_sign": {"agree": 2, "disagree": 0}, "on_each_pair's_order": {"agree": 1, "disagree": 0}, "mean_difference": 0.285, "mean_absolute_difference_as_percent_of_the_mean_size": 19.4, "mean_absolute_difference_in_changes_between_members_as_percent_of_their_mean_size": 41.7}, "RPBE against r²SCAN+rVV10": {"on_each_member's_sign": {"agree": 2, "disagree": 0}, "on_each_pair's_order": {"agree": 1, "disagree": 0}, "mean_difference": 0.215, "mean_absolute_difference_as_percent_of_the_mean_size": 14.6, "mean_absolute_difference_in_changes_between_members_as_percent_of_their_mean_size": 8.3}}}, {"quantity": "the adsorption energy, in eV", "methods_and_checks": ["Plane-wave PAW DFT on slabs in the DFT code, with no zero-point terms. A learned potential proposed the structures, r²SCAN+rVV10 converged them, and any other method is a single point on those. This sort of step hasn't been checked against measurements. Where 17 of our saddles' energies from the gas were set against experiments, mostly for small molecules on silicon and metals, r²SCAN+rVV10 was off by 0.38 eV on average (70% of their mean size), and too low in 16. On the same structures the error was 0.30 eV (55%) in rev-vdW-DF2, 0.28 eV (51%) in RPBE. RPBE has no dispersion term, so can put a state that dispersion binds, as it does a large adsorbed molecule, far too high. The methods' agreement is therefore also counted without it. A value “on a cluster” is a hybrid's on the slab, corrected to the named method on a cluster that is cut from it, and so isn't independent of that hybrid's."], "members": [{"member": "(001)-2×1", "r²SCAN+rVV10": -0.1, "CCSD(T) on a cluster": -0.12, "HSE06-D3(BJ)": -0.1, "rev-vdW-DF2": -0.06, "RPBE": 0.1, "ωB97M-V": -0.13}, {"member": "(111)", "note": "Its own record lists a doubt.", "r²SCAN+rVV10": -0.03, "CCSD(T) on a cluster": -0.05, "HSE06-D3(BJ)": -0.05, "rev-vdW-DF2": -0.04, "RPBE": 0.01, "ωB97M-V on a cluster": -0.05}], "agreement": {"margin": 0.03, "all methods but CCSD(T) on a cluster and RPBE and ωB97M-V on a cluster": {"on_each_member's_sign": {"agree": 1, "disagree": 0, "too_close_to_tell": 1}, "on_each_pair's_order": {"agree": 0, "disagree": 0, "too_close_to_tell": 1}}, "all methods": {"on_each_member's_sign": {"agree": 0, "disagree": 1, "too_close_to_tell": 1}, "on_each_pair's_order": {"agree": 0, "disagree": 1}}, "HSE06-D3(BJ) against r²SCAN+rVV10": {"on_each_member's_sign": {"agree": 1, "disagree": 0, "too_close_to_tell": 1}, "on_each_pair's_order": {"agree": 1, "disagree": 0}, "mean_difference": -0.01, "mean_absolute_difference_as_percent_of_the_mean_size": 15.4, "mean_absolute_difference_in_changes_between_members_as_percent_of_their_mean_size": 28.6}, "rev-vdW-DF2 against r²SCAN+rVV10": {"on_each_member's_sign": {"agree": 1, "disagree": 0, "too_close_to_tell": 1}, "on_each_pair's_order": {"agree": 0, "disagree": 0, "too_close_to_tell": 1}, "mean_difference": 0.015, "mean_absolute_difference_as_percent_of_the_mean_size": 38.5, "mean_absolute_difference_in_changes_between_members_as_percent_of_their_mean_size": 71.4}, "CCSD(T) on a cluster against r²SCAN+rVV10": {"on_each_member's_sign": {"agree": 1, "disagree": 0, "too_close_to_tell": 1}, "on_each_pair's_order": {"agree": 1, "disagree": 0}, "mean_difference": -0.02, "mean_absolute_difference_as_percent_of_the_mean_size": 30.8, "mean_absolute_difference_in_changes_between_members_as_percent_of_their_mean_size": 0.0}, "RPBE against r²SCAN+rVV10": {"on_each_member's_sign": {"agree": 0, "disagree": 1, "too_close_to_tell": 1}, "on_each_pair's_order": {"agree": 0, "disagree": 1}, "mean_difference": 0.12, "mean_absolute_difference_as_percent_of_the_mean_size": 184.6, "mean_absolute_difference_in_changes_between_members_as_percent_of_their_mean_size": 228.6}}}, {"quantity": "the reaction energy, in eV", "methods_and_checks": ["Plane-wave PAW DFT on slabs in the DFT code, with no zero-point terms. A learned potential proposed the structures, r²SCAN+rVV10 converged them, and any other method is a single point on those. This sort of step hasn't been checked against measurements. Where 17 of our saddles' energies from the gas were set against experiments, mostly for small molecules on silicon and metals, r²SCAN+rVV10 was off by 0.38 eV on average (70% of their mean size), and too low in 16. On the same structures the error was 0.30 eV (55%) in rev-vdW-DF2, 0.28 eV (51%) in RPBE. RPBE has no dispersion term, so can put a state that dispersion binds, as it does a large adsorbed molecule, far too high. The methods' agreement is therefore also counted without it. A value “on a cluster” is a hybrid's on the slab, corrected to the named method on a cluster that is cut from it, and so isn't independent of that hybrid's."], "members": [{"member": "(001)-2×1", "r²SCAN+rVV10": 0.15, "CCSD(T) on a cluster": -0.06, "HSE06-D3(BJ)": -0.04, "rev-vdW-DF2": 0.16, "RPBE": 0.09, "ωB97M-V": -0.01}, {"member": "(111)", "note": "Its own record lists a doubt.", "r²SCAN+rVV10": 0.14, "CCSD(T) on a cluster": -0.03, "HSE06-D3(BJ)": -0.06, "rev-vdW-DF2": 0.13, "RPBE": 0.04, "ωB97M-V on a cluster": 0.02}], "agreement": {"margin": 0.03, "all methods but CCSD(T) on a cluster and RPBE and ωB97M-V on a cluster": {"on_each_member's_sign": {"agree": 0, "disagree": 2}, "on_each_pair's_order": {"agree": 0, "disagree": 0, "too_close_to_tell": 1}}, "all methods": {"on_each_member's_sign": {"agree": 0, "disagree": 2}, "on_each_pair's_order": {"agree": 0, "disagree": 0, "too_close_to_tell": 1}}, "HSE06-D3(BJ) against r²SCAN+rVV10": {"on_each_member's_sign": {"agree": 0, "disagree": 2}, "on_each_pair's_order": {"agree": 0, "disagree": 0, "too_close_to_tell": 1}, "mean_difference": -0.195, "mean_absolute_difference_as_percent_of_the_mean_size": 134.5, "mean_absolute_difference_in_changes_between_members_as_percent_of_their_mean_size": null}, "rev-vdW-DF2 against r²SCAN+rVV10": {"on_each_member's_sign": {"agree": 2, "disagree": 0}, "on_each_pair's_order": {"agree": 0, "disagree": 0, "too_close_to_tell": 1}, "mean_difference": 0.0, "mean_absolute_difference_as_percent_of_the_mean_size": 6.9, "mean_absolute_difference_in_changes_between_members_as_percent_of_their_mean_size": null}, "CCSD(T) on a cluster against r²SCAN+rVV10": {"on_each_member's_sign": {"agree": 0, "disagree": 1, "too_close_to_tell": 1}, "on_each_pair's_order": {"agree": 0, "disagree": 0, "too_close_to_tell": 1}, "mean_difference": -0.19, "mean_absolute_difference_as_percent_of_the_mean_size": 131.0, "mean_absolute_difference_in_changes_between_members_as_percent_of_their_mean_size": null}, "RPBE against r²SCAN+rVV10": {"on_each_member's_sign": {"agree": 2, "disagree": 0}, "on_each_pair's_order": {"agree": 0, "disagree": 0, "too_close_to_tell": 1}, "mean_difference": -0.08, "mean_absolute_difference_as_percent_of_the_mean_size": 55.2, "mean_absolute_difference_in_changes_between_members_as_percent_of_their_mean_size": null}}}]}